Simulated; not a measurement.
{"formula": "Cu3Au", "space_group": "Pm-3m", "property": "relaxed structure and ground state", "method": {"name": "MS2", "program": "VASP 6.6.1", "in_general": "The crystal is relaxed with density functional theory in VASP, a plane-wave PAW code, using MS2, a meta-GGA functional, with spin. DFT starts from a learned potential's guess (PET-MAD or PET-OMat) where that lies near the starting structure, and from the starting structure too where the guess goes far. A few collinear magnetic orders are tried wherever a moment survives, and the relaxation keeps the starting symmetry unless such an order lowers it. All this is at 0 K, for perfectly ordered crystals, without zero-point energy, spin–orbit coupling, a Hubbard U or long-range dispersion forces. VASP gives the energies, forces and stresses, and our own optimiser moves the atoms and the cell, with the stress corrected for the finite cutoff. In our tests, runs on one structure settled in states up to 0.17 eV per atom apart, and volumes were up to 8% too small.", "caveats": ["It also exists as a random alloy. This is the ordered form, which has the same cubic axes."]}, "values": {"volume_Å3_per_atom": 12.76, "density_g_per_cm3": 12.61, "formation_energy_eV_per_atom": -0.046, "band_gap_eV": 0.0, "magnetic_order": "none"}, "structure": {"cell": {"a": 3.71}, "sites": [["Cu", "3c", 0, 0.5, 0.5], ["Au", "1a", 0, 0, 0]], "relaxed_in": "MS2", "starting_structure": "a measured one from the Crystallography Open Database", "before_relaxation": {"space_group": "Pm-3m", "cell": {"a": 3.74}, "sites": [["Cu", "3c", 0, 0.5, 0.5], ["Au", "1a", 0, 0, 0]]}}, "measured": ["Measured at an unlisted temperature: a = 3.740 Å (Crystal Structures, page 89, 1973; COD 9013496). The relaxed volume is 2.4% smaller."], "notes_on_the_results": {"notes": ["Relaxed Cu₃Au: space group Pm-3m, 4 atoms in the primitive cell, 12.76 Å³ per atom, 12.61 g/cm³", "Neighbours: Cu has 8 Cu at 2.62 Å and 4 Au at 2.62 Å [cuboctahedron]. Au has 12 Cu at 2.62 Å [cuboctahedron]. The shortest Au–Au distance is 3.71 Å.", "Formation energy: −0.046 eV per atom, from fcc Cu (space group Fm-3m) and fcc Au (space group Fm-3m).", "Magnetism: no moments. No lower state came from starting with parallel spins.", "Band gap (MS2): none, so it is a metal. The density of states at the Fermi level, averaged over about 0.1 eV, is 0.26 per eV per atom."]}, "run_times": {"this_calculation": ["VASP, MS2 single point, 3 runs (4 atoms, light settings): from 40 s (500 k-points) to 72 s (5×5×5 k-mesh, spin-polarised) on 4 vCPUs, summing to 2.8 min.", "The learned potential PET-OMat, finite-difference Hessian to precondition DFT's relaxation, 2 runs (4 atoms): 13 to 14 s each on 4 vCPUs.", "VASP, MS2 relaxation (4 atoms, 500 k-points, 3 steps): 4.5 min on 4 vCPUs (AMD EPYC).", "VASP, MS2 relaxation (4 atoms, 2,000 k-points, 3 steps): 3.6 min on 16 vCPUs (AMD EPYC).", "VASP, MS2 single point with band energies (4 atoms, 864 k-points, bands at 85 k-points): 2.8 min on 4 vCPUs (Intel Xeon).", "Together these used 99 vCPU-minutes."]}}